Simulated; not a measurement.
{"formula": "LaIn", "space_group": "Pmma", "property": "Bader charges", "method": {"name": "r²SCAN, with Bader's analysis of the density", "program": "our DFT code", "known_error": "In our tests on over 100 crystals, our DFT code's and VASP's mean charges of an element differed by 0.01 e in the median, and by about 0.3 e at most, in perchlorates, where our DFT code's match a calculation with all the electrons."}, "notes": ["A Bader charge is not an oxidation state: in a salt it's usually smaller, and in an alloy it also counts how the atoms share the space.", "Our own script averages the atoms' charges, and gives any maximum of the density on a bond between two like atoms of a non-metal or metalloid to those atoms.", "Electrons between the atoms, as in an electride, count as an atom's unless the density has a maximum there."], "caution": "The crystal's structure or ground state is in some doubt; see the notes after the results.", "values": {"mean_charges_e": {"La": 1.13, "In": -1.13}, "mean_basin_volumes_Å3": {"La": 26.0, "In": 34.2}}, "structure": {"cell": {"a": 5.093, "b": 4.439, "c": 5.326}, "sites": [["La", "2e", 0.25, 0, 0.2122], ["In", "2f", 0.25, 0.5, 0.6962]], "relaxed_in": "r²SCAN", "starting_structure": "a calculated one from the Alexandria database"}, "ground_state": {"method": "r²SCAN", "program": "our DFT code", "energy_above_hull_meV_per_atom": 11, "magnetic_order": "none"}, "notes_on_the_results": {"notes": ["The remaining notes are on the crystal's structure and ground state.", "The crystal lies 11 meV per atom above another structure of this formula, one from our own calculations in space group I4/mmm."]}, "run_times": {"this_property": ["Our DFT code, r²SCAN single point with Bader charges (4 atoms, 1,760 k-points): 44 s on 4 vCPUs (Intel Xeon)."]}}